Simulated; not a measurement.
{"formula": "Ca3RhZn8", "space_group": "R3m", "property": "orbital make-up of the electronic states", "method": {"name": "r²SCAN, with Löwdin's projections of the states", "program": "our DFT code", "known_error": "In our tests on 61 crystals, our DFT code and VASP agreed within 0.05 eV on a centre and 1 point on a share nine times in ten, but another choice of orbitals often changes a share by 10 to 60% of itself, and typically moves a centre by 0.1 eV, or by 0.3 for an early metal's d and 0.7 for a metal's p."}, "notes": ["Our DFT code projects the states on free atoms' orbitals, made orthogonal by Löwdin's method, and our own script averages over energy, so counts and shares are approximate.", "A shell's centre is the mean energy of the middle 80% of its filled states, over all its element's atoms, and its marks are the means around their 10% and 90% points. Its count includes its share of the bonds, so a formally empty shell has one too.", "In our tests against measurement (in arXiv:1505.05245 and arXiv:2007.11150), r²SCAN put the d states of Zn and Cd 1.6 to 3.2 eV too high.", "Energies are from the Fermi level, and states are counted down to −12 eV, or −17 for Zn 3d. A shell may have gaps between its marks, so its centre is a mean and needn't be a level. Weight in a distant band can pull a mark far out, and the centre too.", "Densities of states are of both spins, and are converged to about 5%, except beside narrow peaks and in dips. Those at the Fermi level are averaged over about 0.1 eV, so beside a steep edge they take in its tail.", "The empty d shell of Ca is projected on for the shares, and not for the counts.", "The d shell of Ca is wide enough to take in part of the neighbours' states, so its weight at the Fermi level can be too high."], "caution": "Some of these results are doubtful; see the notes after them.", "structure": {"cell": {"a": 5.292, "c": 25.952}, "sites": [["Ca", "3a", 0, 0, 0], ["Ca", "3a", 0, 0, 0.1276], ["Ca", "3a", 0, 0, 0.5123], ["Rh", "3a", 0, 0, 0.6312], ["Zn", "3a", 0, 0, 0.3164], ["Zn", "3a", 0, 0, 0.8157], ["Zn", "9b", 0.1681, 0.8319, 0.9036], ["Zn", "9b", 0.1707, 0.8293, 0.3955]], "relaxed_in": "r²SCAN", "starting_structure": "a calculated one from the Alexandria database"}, "values": {"filled_shells": {"Rh 4d": {"electrons_per_atom": 8.8, "centre_eV": -1.71, "lower_mark_eV": -2.9, "upper_mark_eV": -0.9}, "Zn 3d": {"electrons_per_atom": 10.0, "centre_eV": -7.5, "lower_mark_eV": -8.0, "upper_mark_eV": -7.1}}, "states_at_the_fermi_level_per_eV_per_atom": 0.41, "mean_states_per_eV_per_atom_in_ranges_from_the_fermi_level": {"−1.5 to 0 eV": 0.52, "−0.3 to 0 eV": 0.41, "0 to 0.3 eV": 0.42, "0 to 1.5 eV": 0.36}, "shares_at_the_fermi_level_percent": {"Ca 3d": 36, "Rh 4d": 13, "Zn 3d": 1, "the rest": 50}, "states_at_the_fermi_level_per_eV_per_atom_of_its_element": {"Ca 3d": 0.58, "Rh 4d": 0.66, "Zn 3d": 0.008}}, "ground_state": {"method": "r²SCAN", "program": "our DFT code", "energy_above_hull_meV_per_atom": 101, "magnetic_order": "none"}, "notes_on_the_results": {"notes": ["Within 1.5 eV of the Fermi level the density of states, per eV and atom and averaged over about 0.1 eV, is highest (0.81) at the lower end of that range. Within 1.5 eV of the Fermi level it is lowest (0.28) at +1.25 eV.", "The rest of the states lies in shells that aren't named, such as most elements' outer s, or in no orbital, as between the atoms. At the Fermi level it is so large that the named shells are a poor description. Most metals' empty p shells aren't projected on, so their neighbours' counts and shares take in part of that weight."]}, "run_times": {"this_property": ["Our DFT code, r²SCAN single point with density of states, 2 runs (12 atoms, 8×8×8 k-mesh, 15×15×15 k-mesh for the density of states): 58 s to 1.7 min each on 16 vCPUs.", "Of these, the runs added for the analysis of the shells (methods run: r²SCAN) used 28 vCPU-minutes.", "Of these, the runs added for the analysis of the Fermi level (methods run: r²SCAN) used 15 vCPU-minutes.", "A calculation may also rest on runs that weren't added for it."]}}